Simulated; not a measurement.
{"material": "amorphous Ga₄₅In₄₀Sn₁₅ oxide", "family": "amorphous oxide semiconductors", "design": {"base": "Ga", "second": "Sn", "second_percent": 15, "third": "In", "third_percent": 40, "fourth": null, "fourth_percent": 0}, "nominal_atomic_percent": {"Ga": 17.48, "In": 15.53, "O": 61.17, "Sn": 5.83}, "method": "One cell of this glass, which learned potentials quenched from the melt and DFT then relaxed. One cell's values scatter about the glass's. Springs kept the hot anions from pairing. So fast a quench leaves more disorder than a real glass has, and the composition may really crystallise or unmix. VASP then calculated the cells in r²SCAN+rVV10 at one k-point, without spin. A cell counts as relaxed if no force is over 0.15 eV/Å. A learned potential proposes how the ions follow a strain or a field, and directions in which it slides are pinned. That can leave one cell's modulus a fifth too high. The moduli are Voigt's averages, an upper bound. Neighbours are counted within 1.32 times the cation's usual distance to its three nearest anions, and their means are over the cations. The mean bond length averages each kind of bond's median. The formation energy is from the elements' crystals and molecules, whose runs had their own cutoff and k-meshes, with no correction. The electrons' responses are plain r²SCAN's. ε∞ is from our DFT code, by perturbation theory on a 3×3×3 mesh, with the cells as VASP had relaxed them. The ions' part of κ is VASP's, with Born charges from a finite field at one k-point. The spectrum is VASP's, of independent electrons on a 3×3×3 mesh, with the empty bands raised by HSE06's shift. Tauc's line is fitted where α is 30,000 to 200,000 per cm, and no gap is given where it ends well below the cells' lowest transitions. The index is at 633 nm, from our DFT code's ε∞, with that spectrum's dispersion.", "check_against_measurements": {"summary": "Against measurements on dense films and bulk glasses of oxides and oxynitrides, this method's mean error, and its root-mean-square error in a change, were: density 1% low and 5% (45 cases); Young's modulus 18% low and 21% (29 cases); index 1% high and 3% (34 cases); dielectric constant κ 3% low and 37% (76 cases); Tauc gap 13% low and 23% (31 cases, and 1 with no value). Over amorphous materials of all sorts, they were 1% high and 2% for 50 bond lengths, and 1% high and 13% for 53 coordination numbers. No formation energy or thermal conductivity was compared. Those cases had ε∞ from VASP's finite field at one k-point, so the index and κ with our DFT code's ε∞ haven't been compared with measurements.", "properties": {"density": {"bar": "met", "least_change_taken_as_resolved": "12%"}, "Young's modulus": {"bar": "missed, with an error in a change of 21% (23% among films), against a bar of 11% and 64% for predicting no change", "least_change_taken_as_resolved": "26%"}, "refractive index": {"bar": "missed, with an error in a change of 4.1% among films, against a bar of 3.5% and 19% for predicting no change", "least_change_taken_as_resolved": "7%"}, "dielectric constant κ": {"bar": "missed, with an error in a change of 37% (45% among films), against a bar of 15% and 90% for predicting no change", "least_change_taken_as_resolved": "57%"}, "mean bond length": {"bar": "missed, with an error in a change of 2.7% among films, against a bar of 2% and 22% for predicting no change", "least_change_taken_as_resolved": "4%"}, "mean coordination number": {"bar": "missed, with an error in a change of 13% (15% among films), against a bar of 10% and 69% for predicting no change", "least_change_taken_as_resolved": "17%"}}}, "atoms_in_the_cell": {"Ga": 18, "In": 16, "O": 63, "Sn": 6}, "density_g_per_cm3": 6.159, "youngs_modulus_gpa": 122.578, "mean_coordination": 5.15, "mean_bond_length_angstrom": 2.037, "formation_energy_ev_per_atom": -1.882, "static_dielectric_constant": 14.559, "refractive_index": 2.057, "bulk_modulus_gpa": 109.166, "shear_modulus_gpa": 46.684, "electronic_dielectric_constant": 4.05, "hse06_gap_between_levels_at_gamma_ev": 2.722, "failures": [], "structure_from_the_learned_potential": {"cubic_cell_side_angstrom": 10.934, "positions_angstrom": {"Ga": [[6.925, 4.907, 2.365], [9.759, 10.592, 2.189], [10.406, 8.073, 10.853], [3.697, 3.993, 1.472], [7.822, 3.247, 5.156], [4.97, 7.478, 1.17], [4.765, 6.535, 8.652], [6.952, 1.577, 2.714], [1.298, 1.612, 1.738], [4.007, 3.452, 7.339], [2.546, 6.538, 10.34], [10.149, 3.878, 6.852], [8.724, 10.498, 10.227], [7.206, 6.303, 10.554], [10.627, 8.031, 3.249], [4.942, 10.048, 2.726], [6.933, 4.233, 8.059], [5.553, 10.234, 10.322]], "In": [[5.243, 5.154, 5.094], [7.649, 8.347, 7.767], [4.578, 0.935, 5.558], [9.218, 0.118, 5.112], [2.204, 9.428, 1.186], [2.498, 6.624, 3.531], [0.429, 4.973, 0.885], [1.641, 1.537, 7.147], [2.565, 3.445, 4.41], [4.897, 8.624, 5.795], [7.552, 7.788, 4.115], [9.281, 2.787, 1.664], [10.716, 9.312, 7.521], [1.975, 6.02, 6.715], [10.3, 5.096, 3.714], [7.315, 0.733, 7.712]], "O": [[8.775, 4.771, 2.055], [9.433, 6.941, 4.165], [2.73, 2.63, 2.362], [0.461, 6.432, 2.399], [3.736, 1.708, 7.857], [7.449, 2.061, 0.972], [8.746, 10.051, 6.995], [6.934, 4.428, 6.178], [5.264, 9.347, 0.984], [2.241, 0.501, 0.506], [5.244, 1.016, 10.873], [3.332, 7.687, 1.957], [1.47, 8.059, 7.232], [2.233, 8.437, 10.267], [3.773, 4.873, 3.318], [7.02, 4.547, 10.014], [6.596, 5.952, 3.807], [4.001, 3.191, 10.52], [3.745, 6.664, 5.438], [5.57, 0.687, 3.437], [0.254, 5.192, 7.555], [1.3, 5.26, 4.709], [9.259, 9.442, 3.659], [10.602, 1.499, 0.602], [6.639, 6.931, 8.918], [1.593, 2.232, 9.318], [6.623, 6.671, 1.31], [1.304, 8.44, 4.054], [9.632, 3.729, 5.118], [0.215, 3.454, 2.378], [1.428, 10.617, 8.186], [7.088, 9.983, 9.307], [0.503, 6.56, 10.298], [2.906, 6.058, 8.6], [3.972, 10.398, 9.37], [3.351, 10.032, 5.707], [0.028, 8.928, 1.485], [5.675, 8.719, 3.738], [8.792, 4.454, 8.019], [0.538, 0.295, 2.881], [8.001, 1.597, 5.909], [3.124, 10.296, 2.881], [9.537, 7.477, 7.846], [7.032, 3.239, 3.524], [4.466, 6.74, 10.505], [6.76, 7.718, 6.042], [8.792, 1.129, 3.119], [4.606, 3.076, 5.51], [6.431, 2.464, 8.598], [2.364, 1.412, 5.096], [10.242, 4.058, 10.281], [10.611, 2.231, 7.494], [5.578, 4.021, 1.406], [0.229, 10.669, 5.741], [5.1, 4.843, 7.851], [5.903, 10.648, 6.516], [2.341, 3.788, 6.626], [8.989, 6.802, 10.557], [2.464, 5.187, 0.709], [8.457, 10.15, 1.01], [10.132, 9.438, 9.671], [4.454, 8.208, 7.84], [8.878, 1.145, 9.318]], "Sn": [[1.778, 10.395, 4.442], [2.751, 9.125, 8.383], [10.576, 2.177, 9.578], [9.949, 5.842, 8.973], [6.048, 2.883, 10.649], [3.32, 1.353, 9.945]]}}, "structure_relaxed_by_dft": {"cubic_cell_side_angstrom": 10.907, "positions_angstrom": {"Ga": [[6.915, 4.909, 2.369], [9.744, 10.573, 2.165], [10.386, 8.051, 10.817], [3.702, 4.0, 1.47], [7.816, 3.239, 5.134], [4.962, 7.46, 1.199], [4.762, 6.522, 8.621], [6.953, 1.578, 2.709], [1.281, 1.64, 1.764], [3.973, 3.45, 7.338], [2.552, 6.524, 10.311], [10.148, 3.844, 6.827], [8.67, 10.464, 10.229], [7.173, 6.281, 10.529], [10.588, 8.013, 3.245], [4.946, 10.053, 2.714], [6.921, 4.213, 8.026], [5.522, 10.201, 10.285]], "In": [[5.246, 5.164, 5.108], [7.622, 8.331, 7.734], [4.571, 0.942, 5.574], [9.212, 0.142, 5.095], [2.204, 9.423, 1.174], [2.491, 6.62, 3.527], [0.421, 4.969, 0.872], [1.625, 1.518, 7.106], [2.592, 3.441, 4.392], [4.885, 8.612, 5.777], [7.542, 7.784, 4.109], [9.262, 2.784, 1.6], [10.681, 9.299, 7.51], [1.959, 6.012, 6.695], [10.282, 5.073, 3.704], [7.3, 0.723, 7.698]], "O": [[8.774, 4.758, 2.057], [9.412, 6.906, 4.178], [2.763, 2.617, 2.366], [0.454, 6.417, 2.385], [3.718, 1.686, 7.826], [7.433, 2.043, 0.951], [8.724, 10.027, 6.96], [6.962, 4.454, 6.151], [5.241, 9.328, 0.985], [2.224, 0.525, 0.516], [5.223, 1.011, 10.865], [3.295, 7.663, 1.933], [1.448, 8.038, 7.225], [2.228, 8.423, 10.231], [3.779, 4.889, 3.301], [7.009, 4.523, 9.978], [6.566, 5.969, 3.797], [3.993, 3.201, 10.466], [3.731, 6.66, 5.438], [5.568, 0.702, 3.466], [0.261, 5.172, 7.547], [1.298, 5.244, 4.694], [9.23, 9.42, 3.659], [10.549, 1.417, 0.599], [6.641, 6.895, 8.872], [1.583, 2.255, 9.298], [6.63, 6.668, 1.324], [1.299, 8.423, 4.052], [9.642, 3.677, 5.085], [0.242, 3.403, 2.338], [1.403, 10.605, 8.189], [7.061, 9.939, 9.279], [0.507, 6.536, 10.249], [2.907, 6.025, 8.569], [3.941, 10.387, 9.345], [3.317, 10.005, 5.749], [0.027, 8.922, 1.479], [5.663, 8.71, 3.727], [8.788, 4.404, 8.007], [0.544, 0.298, 2.896], [7.966, 1.59, 5.896], [3.124, 10.273, 2.882], [9.508, 7.454, 7.82], [6.998, 3.25, 3.512], [4.482, 6.716, 10.488], [6.733, 7.675, 6.025], [8.791, 1.142, 3.111], [4.602, 3.085, 5.509], [6.395, 2.448, 8.563], [2.373, 1.408, 5.065], [10.189, 4.005, 10.287], [10.568, 2.181, 7.471], [5.579, 4.02, 1.387], [0.242, 10.662, 5.739], [5.093, 4.841, 7.793], [5.888, 10.603, 6.509], [2.305, 3.762, 6.603], [8.966, 6.774, 10.54], [2.452, 5.165, 0.698], [8.389, 10.098, 1.04], [10.096, 9.429, 9.648], [4.456, 8.203, 7.827], [8.828, 1.135, 9.298]], "Sn": [[1.782, 10.372, 4.434], [2.741, 9.114, 8.342], [10.544, 2.138, 9.553], [9.908, 5.822, 8.945], [6.03, 2.869, 10.614], [3.298, 1.362, 9.923]]}}, "run_times": ["r²SCAN response to a field in our DFT code, 4 runs (103 atoms): 28 to 32 s each on one H100."]}